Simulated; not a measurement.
{"formula": "Tl2YPuO6", "space_group": "Fm-3m", "property": "effective masses", "method": {"name": "r²SCAN without spin–orbit coupling or phonons, as the bare bands' conductivity masses, averaged over each edge's carriers at 300 K", "program": "The DFT code and BoltzTraP2 26.3.1", "known_error": "We have no test on magnets or on bands as narrow as its electrons', whose masses depend strongly on the functional, and whose real carriers often hop as small polarons."}, "notes": ["The distance to the next band is the least at one k-point, among the states within 0.1 eV of the edge.", "The masses are averaged over magnetic domains.", "The moments are held in their order, which a real crystal may have lost at 300 K. Another order, even of nearly the same energy, can halve or double a heavy mass.", "In reality an actinide's 5f bands are much changed by spin–orbit coupling and by correlation, which are left out, so the figures for any edge that is made of them are only a rough guide.", "The remaining notes are on the crystal's structure and ground state.", "A partly filled 5f shell has several states in r²SCAN, and a calculation can end in one that is up to 0.1 eV per atom above the lowest, with another gap and another ranking of the magnetic orders.", "r²SCAN puts the filled 5f levels of plutonium too high and the empty ones too low, so the real gap may be much wider than r²SCAN's, as it was by 1.5 to 2 eV in our tests of three dioxides.", "The ground state's two gaps alone don't show whether spin–orbit coupling has inverted the bands.", "With spin–orbit coupling a gap in r²SCAN is usually too narrow, unless the bands are inverted, so it needn't be nearer the real one than the gap without.", "r²SCAN can choose the wrong magnetic order, or give one to a crystal that really has none."], "caution": "Some of these results are doubtful; see the notes after them.", "values": {"electron_mass_mₑ": 17, "electron_density_of_states_mass_mₑ": 28, "effective_density_of_conduction_states_at_300_K_per_cm3": 3.7e+21, "distance_to_the_next_conduction_band_of_its_spin_eV": 0.0, "hole_mass_mₑ": 0.61, "hole_density_of_states_mass_mₑ": 1.6, "effective_density_of_valence_states_at_300_K_per_cm3": 5.3e+19, "distance_to_the_next_valence_band_of_its_spin_eV": 0.57}, "structure": {"cell": {"a": 8.572}, "sites": [["Tl", "8c", 0.25, 0.25, 0.25], ["Y", "4a", 0, 0, 0], ["Pu", "4b", 0.5, 0.5, 0.5], ["O", "24e", 0.2654, 0, 0]], "relaxed_in": "r²SCAN", "starting_structure": "a calculated one from the Alexandria database"}, "ground_state": {"method": "r²SCAN", "program": "dft", "energy_above_hull_meV_per_atom": 121, "magnetic_order": "antiferromagnetic"}, "notes_on_the_results": {"notes": ["The gap of these bands, 0.98 eV, is well under HSE06's, 1.71, so their edges may be other states than the real ones, or have other shapes.", "The magnetic cell is twice as large as the crystal's primitive cell. That folds the bands, so the next band can be the same one, brought from another wavevector.", "The remaining notes are on the crystal's structure and ground state.", "The ground state's moments on plutonium are the spins alone, without the orbital moments that spin–orbit coupling brings. The real moments on plutonium, and their order, may be quite different, or they may vanish."]}, "run_times": {"this_property": ["r²SCAN single point with band energies, 7 runs (20 atoms, 108 k-points, spin-polarised): from 11 s (bands at 1 k-point) to 62 s (bands at 320 k-points) on 16 vCPUs, summing to 4.0 min.", "BoltzTraP2, band interpolation and Boltzmann transport (20 atoms, 18 bands, 530 irreducible k-points): 22 s on 4 vCPUs (AMD EPYC).", "Together these used 66 vCPU-minutes."]}}